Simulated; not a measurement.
{"formula": "Sc4FeRu", "space_group": "P4/mmm", "property": "a calculation that gave no result", "of": {"calculation": "the spins' linear response", "settings": {"transition": "Néel", "functional": "r2SCAN"}}, "method": {"name": "the spins' linear response, for the crystal as relaxed in r²SCAN", "program": "dft"}, "notes": ["The remaining notes are on the crystal's structure and ground state.", "r²SCAN puts the magnetic metals Cr, Fe and Co too low in energy beside many of their compounds, so one that has been made can seem unstable, most of all where that element is among its competing phases.", "r²SCAN can give a metal moments that are too large, or that the real one lacks, and can choose the wrong order."], "caution": "The crystal's structure or ground state is in some doubt; see the notes after the results.", "structure": {"cell": {"a": 3.232, "c": 11.248}, "sites": [["Sc", "2g", 0, 0, 0.3654], ["Sc", "2h", 0.5, 0.5, 0.1319], ["Fe", "1a", 0, 0, 0], ["Ru", "1d", 0.5, 0.5, 0.5]], "relaxed_in": "r²SCAN", "starting_structure": "a calculated one from the Alexandria database"}, "ground_state": {"method": "r²SCAN", "program": "dft", "energy_above_hull_meV_per_atom": 61, "magnetic_order": "antiferromagnetic", "kind_of_order_is_decided_in_this_method": false}, "notes_on_the_results": {"notes": ["The calculation in r²SCAN gave no ordering temperature. The response couldn't be completed, as happens where a moment dies on the finer mesh or the state is unstable, so there are no values.", "The remaining notes are on the crystal's structure and ground state.", "The magnetic order is undecided, since the lowest states are too close to rank with confidence."]}, "run_times": {"this_calculation": ["r²SCAN single point (12 atoms, 72 k-points, spin-polarised, light settings): 15 s on 4 vCPUs (AMD EPYC).", "r²SCAN single point with exchange couplings, stopped by an error (12 atoms, 675 k-points, spin-polarised): 87 s on 16 vCPUs (AMD EPYC).", "Together these used 24 vCPU-minutes."]}}